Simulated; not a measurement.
{"formula": "K2SO4", "space_group": "Pnma", "property": "the electronic and static permittivities, Born charges and optical vibrations at Γ", "method": {"name": "the dielectric response, starting from the crystal as relaxed in PBE0", "program": "our DFT code", "run_in": "PBE0", "as_run": ["Our DFT code calculated the response to a field and the vibrations at Γ by perturbation theory in PBE0, for the relaxed crystal. The force constants come from a coarser k-mesh than usual, and are corrected by the change that r²SCAN shows between the two."], "by_quantity": ["birefringence: PBE0, of the electrons alone, at long wavelengths; in size", "refractive index: PBE0, of the electrons alone, at long wavelengths"], "in_general": "Perturbation theory gives the electronic permittivity and, except in most magnets, the Born charges. Where it can't take the ground state's functional, another stands in. Harmonic vibrations give the ions' part. Against measurements, r²SCAN's electronic permittivity was typically 5% off (HSE06's 2%), at worst 31% high or 66% low, and the top frequency 3%. Across 120 crystals, r²SCAN's static permittivity was typically 4% off below 20, and 21% above. Our DFT code gives the electrons' response and force constants. A repeat uses VASP. Our own scripts take slopes where runs give only forces or Berry phases, impose symmetry and sum rules, find the modes, and apply Gonze and Lee's formulas."}, "notes": ["Our DFT code calculated the response to a field and the vibrations at Γ by perturbation theory in PBE0, for the relaxed crystal. The force constants come from a coarser k-mesh than usual, and are corrected by the change that r²SCAN shows between the two."], "values": {"electronic_permittivity": 2.19, "static_permittivity": 7.3, "refractive_index": 1.478, "birefringence": 0.005, "lowest_optical_vibration_at_Γ_in_cm⁻¹": 20, "highest_vibration_at_Γ_without_the_longitudinal_shift_in_cm⁻¹": 1194, "highest_vibration_at_Γ_with_the_longitudinal_shift_in_cm⁻¹": 1219}, "structure": {"cell": {"a": 7.519, "b": 5.821, "c": 10.165}, "sites": [["K", "4c", 0.0059, 0.25, 0.2029], ["K", "4c", 0.3263, 0.25, 0.9148], ["S", "4c", 0.2699, 0.25, 0.581], ["O", "4c", 0.1985, 0.25, 0.445], ["O", "4c", 0.4653, 0.25, 0.5789], ["O", "8d", 0.2046, 0.0426, 0.6499]], "relaxed_in": "PBE0", "starting_structure": "a measured one from the Crystallography Open Database"}, "notes_on_the_results": {"notes": ["Electronic permittivity ε∞, with the ions held: 2.19 along a, 2.18 along b and 2.18 along c, with a mean of 2.19. Well below the gap and above the vibrations, the mean gives a refractive index of 1.478, and the birefringence is 0.005.", "Born charges in e, as means over directions: K1 +1.23, K2 +1.20, S +3.26, O1 −1.43 (principal values −2.16, −1.07 and −1.06), O2 −1.39 (principal values −2.19, −1.00 and −0.98), O3 −1.43 (principal values −2.20, −1.06 and −1.04).", "Static permittivity, with the ions free and the cell held: 6.01 along a, 8.39 along b and 7.36 along c, with a mean of 7.25. Of the 5.07 that the ions add to the mean, 0.83 comes from the vibration at 119 cm⁻¹ (kinetic energy 68% K and 24% O), 0.68 from that at 64 cm⁻¹ (86% O and 12% K) and 0.62 from that at 144 cm⁻¹ (52% K, 33% O and 15% S). The polar vibrations' mean frequency, weighted by what each adds and taken over inverse squares, is 108 cm⁻¹.", "Optical vibrations at Γ, without the longitudinal shift, run from 20 to 1194 cm⁻¹, and number 81. The lowest one's kinetic energy is 67% O and 23% K, and the highest one's 54% O and 46% S. With the field that a long polar wave brings, the highest frequency in any direction is 1219 cm⁻¹."]}, "run_times": {"this_calculation": ["Our DFT code, PBE0 DFPT Γ-point phonons with their ground state (28 atoms, 12 k-points): 21 min on 32 vCPUs (Intel Xeon).", "Our DFT code, r²SCAN DFPT Γ-point phonons with their ground state, 2 runs (28 atoms): 2.2 min (12 k-points) and 5.0 min (24 k-points) on 16 vCPUs (AMD EPYC).", "Our DFT code, PBE0 single point (28 atoms, 8 k-points): 43 s on 16 vCPUs (AMD EPYC).", "Our DFT code, PBE0 DFPT permittivity and Born charges with their ground state (28 atoms, 8 k-points): 9.6 min on 16 vCPUs (Intel Xeon).", "Together these used 16 vCPU-hours."]}}